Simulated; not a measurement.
{"formula": "CaV2O6", "space_group": "C2/m", "property": "point defect", "of": {"defect": "F on O's site", "site": ["O", "4i", 0.0902, 0, 0.7284]}, "method": {"name": "HSE06 supercell at one k-point, with the atoms held where r²SCAN left them after a search in PBEsol, and corrected for its size", "program": "VASP 6.6.1, with our DFT code for the band gap and the permittivities, and pydefect 0.10.1 for the correction", "known_error": "Twenty donors' levels were 0.13 eV from measured ones on average, but the eight deeper than 0.1 eV were 0.3 off and the worst 1.2."}, "notes": ["Charges from +1 to −1 were calculated, in a supercell of 54 atoms whose images lie 9.5 Å apart. There, at one mean-value k-point, away from Γ, VASP relaxed nine defect structures with PBEsol, and then, with r²SCAN, the best at each charge that the defect held. A relaxation stops, often at its first step in the second functional, once it is predicted to gain under 4 meV more in the first or 8 meV in the second, and that gain is counted. One that runs out of steps may have up to 50 meV left. The size correction (after Kumagai and Oba) uses a static permittivity of 7.4 to 17.5 by axis. Of three sites it is on the one that is lowest at a charge of +1, by 0.06 and 0.50 eV in PBEsol. Its other charges were started only there, and on another site its levels may differ.", "The remaining notes are on the crystal's structure and ground state.", "In our tests on thirteen oxides of pentavalent V, the gap in r²SCAN was from 13% narrower than the measured one to 30% wider, and more often wider."], "caution": "Some of these results are doubtful; see the notes after them.", "values": {"stable_charges": null, "transition_levels": null}, "structure": {"cell": {"a": 10.114, "b": 3.636, "c": 7.131, "beta": 103.5}, "sites": [["Ca", "2a", 0, 0, 0], ["V", "4i", 0.2362, 0, 0.6712], ["O", "4i", 0.0902, 0, 0.7284], ["O", "4i", 0.246, 0, 0.3964], ["O", "4i", 0.3601, 0, 0.874]], "relaxed_in": "r²SCAN", "starting_structure": "a calculated one from the Materials Project"}, "ground_state": {"method": "r²SCAN", "program": "our DFT code", "energy_above_hull_meV_per_atom": 0, "magnetic_order": "none"}, "notes_on_the_results": {"notes": ["VASP then ran HSE06 on three of the defect's structures and on the perfect cell, with the atoms held. Those are the states that were stable in r²SCAN or might become so, and the hybrid hasn't tested any other charge. The valence-band top is the perfect cell's highest level, moved by r²SCAN's step from its k-point to the true top, and the gap of 4.5 eV is HSE06's by our DFT code.", "Its levels in HSE06 aren't settled, since not every run finished soundly.", "Counting from the valence-band top, the study from r²SCAN's energies, in the same gap, has (+1/0) at 2.63 eV; (0/−1) at 4.43 eV.", "These further numbers aren't settled. By HSE06's own states, at +1 and 0, (+1/0) lies 2.25 eV above the valence-band top.", "The remaining notes are on the crystal's structure and ground state.", "Only estimates put some other structures of this formula higher, so one may still be lower. They rest partly on stored DFT results in our DFT code's r²SCAN and our DFT code's r²SCAN+rVV10, shifted by a fit to the scale of our DFT code's r²SCAN, and partly on a structure that a learned potential relaxed, and DFT didn't."]}, "run_times": {"this_property": ["Our DFT code, r²SCAN single point (9 atoms, 100 k-points): 4 s on 4 vCPUs (AMD EPYC 9R45).", "Our DFT code, HSE06 single point with band energies (9 atoms, 50 k-points, bands at 4 k-points): 35 s on 16 vCPUs (AMD EPYC).", "Our DFT code, r²SCAN single point with band energies (9 atoms, 162 k-points, bands at 4 k-points): 9 s on 4 vCPUs (AMD EPYC).", "Our DFT code, r²SCAN DFPT Γ-point phonons, permittivity and Born charges with their ground state (9 atoms, 100 k-points, 100-point k-mesh for the density and further k-points of its own for the field's response): 62 s on 4 vCPUs (Intel Xeon Platinum 8488C).", "pydefect, finite-size charge corrections, 10 runs: 2 to 3 s each on 4 vCPUs (AMD EPYC), summing to 22 s.", "Its runs, timed or not, include those on the perfect crystal, and the semilocal search for the defect's structures."]}}